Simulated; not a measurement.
{"formula": "NaI", "space_group": "Fm-3m", "property": "the electronic and static permittivities, Born charges and optical vibrations at Γ", "method": {"name": "the dielectric response, starting from the crystal as relaxed in r²SCAN", "program": "our DFT code", "run_in": "r²SCAN", "as_run": ["Our DFT code calculated the response to a field and the vibrations at Γ by perturbation theory in r²SCAN, for the relaxed crystal."], "by_quantity": ["birefringence: r²SCAN, of the electrons alone, at long wavelengths; in size", "refractive index: r²SCAN, of the electrons alone, at long wavelengths"], "in_general": "Perturbation theory gives the electronic permittivity and, except in most magnets, the Born charges. Where it can't take the ground state's functional, another stands in. Harmonic vibrations give the ions' part. Against measurements, r²SCAN's electronic permittivity was typically 5% off (HSE06's 2%), at worst 31% high or 66% low, and the top frequency 3%. Across 120 crystals, r²SCAN's static permittivity was typically 4% off below 20, and 21% above. Our DFT code gives the electrons' response and force constants. A repeat uses VASP. Our own scripts take slopes where runs give only forces or Berry phases, impose symmetry and sum rules, find the modes, and apply Gonze and Lee's formulas."}, "notes": ["Our DFT code calculated the response to a field and the vibrations at Γ by perturbation theory in r²SCAN, for the relaxed crystal."], "values": {"electronic_permittivity": 3.16, "static_permittivity": 7.0, "refractive_index": 1.778, "birefringence": 0, "lowest_optical_vibration_at_Γ_in_cm⁻¹": 116, "highest_vibration_at_Γ_without_the_longitudinal_shift_in_cm⁻¹": 116, "highest_vibration_at_Γ_with_the_longitudinal_shift_in_cm⁻¹": 172}, "structure": {"cell": {"a": 6.461}, "sites": [["Na", "4a", 0, 0, 0], ["I", "4b", 0.5, 0.5, 0.5]], "relaxed_in": "r²SCAN", "starting_structure": "a measured one from the Crystallography Open Database"}, "notes_on_the_results": {"notes": ["Electronic permittivity ε∞, with the ions held: 3.16. Well below the gap and above the vibrations, the mean gives a refractive index of 1.778.", "Born charges in e, as means over directions: Na +1.17, I −1.17.", "Static permittivity, with the ions free and the cell held: 6.97. The ions' part comes from the vibration at 116 cm⁻¹, whose kinetic energy is 85% Na and 15% I.", "Optical vibrations at Γ, without the longitudinal shift, in cm⁻¹: 116* (×3). Those marked * are infrared-active. With the field that a long polar wave brings, the highest frequency in any direction is 172 cm⁻¹."]}, "run_times": {"this_calculation": ["Our DFT code, r²SCAN DFPT Γ-point phonons, permittivity and Born charges with their ground state (2 atoms, 5×5×5 k-mesh, 6×6×6 k-mesh for the field's response in a reduced basis): 24 s on 4 vCPUs (Intel Xeon)."]}}